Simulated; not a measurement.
{"formula": "BaSi2O5", "space_group": "C2/c", "property": "point defect", "of": {"defect": "Al on Si's site", "site": ["Si", "8f", 0.237, 0.3758, 0.1795]}, "method": {"name": "HSE06 supercell at one k-point, with the atoms held where r²SCAN left them after a search in PBEsol, and corrected for its size", "program": "VASP 6.6.1, with our DFT code for the band gap and the permittivities, and pydefect 0.10.1 for the correction", "known_error": "Only two deep acceptors' levels were checked, which were 0.06 and 0.13 eV deeper than measured."}, "notes": ["Only the nearest neighbours are listed, so longer bonds may be left out.", "The remaining notes are on the crystal's structure and ground state.", "The gap in r²SCAN is typically 20 to 30% too narrow, by our tests."], "caution": "Some of these results are doubtful; see the notes after them.", "values": {"host_band_gap_eV": 6.57, "stable_charges": [0, -1], "transition_levels": [{"charges": "0/-1", "above_valence_band_eV": 1.65, "below_conduction_band_eV": 4.93}]}, "structure": {"cell": {"a": 23.231, "b": 4.657, "c": 13.655, "beta": 97.53}, "sites": [["Ba", "4a", 0, 0, 0], ["Ba", "8f", 0.1638, 0.4523, 0.4362], ["Si", "8f", 0.0664, 0.1069, 0.7711], ["Si", "8f", 0.1022, 0.4116, 0.1504], ["Si", "8f", 0.237, 0.3758, 0.1795], ["O", "4e", 0, 0.77, 0.25], ["O", "8f", 0.0705, 0.4665, 0.5498], ["O", "8f", 0.0693, 0.1217, 0.1807], ["O", "8f", 0.0864, 0.0064, 0.3789], ["O", "8f", 0.1077, 0.3792, 0.7476], ["O", "8f", 0.1687, 0.322, 0.1355], ["O", "8f", 0.2297, 0.0072, 0.9061], ["O", "8f", 0.2369, 0.4354, 0.7806]], "relaxed_in": "r²SCAN", "starting_structure": "a measured one from the Crystallography Open Database"}, "ground_state": {"method": "r²SCAN", "program": "our DFT code", "energy_above_hull_meV_per_atom": 0, "magnetic_order": "none"}, "notes_on_the_results": {"notes": ["Charges from +1 to −1 were calculated, in a supercell of 96 atoms whose images lie 9.3 Å apart. There, at one mean-value k-point, away from Γ, VASP relaxed 13 defect structures with PBEsol, and then, with r²SCAN, the best at each charge that the defect held. A relaxation stops, often at its first step in the second functional, once it is predicted to gain under 4 meV more in the first or 8 meV in the second, and that gain is counted. One that runs out of steps may have up to 50 meV left. The size correction (after Kumagai and Oba) uses a static permittivity of 6.7 to 9.2 by axis. Of three sites it is on the one that is lowest at a charge of −1, by 0.05 and 0.07 eV in PBEsol. Its other charges were started only there, and on another site its levels may differ.", "VASP then ran HSE06 on three of the defect's structures and on the perfect cell, with the atoms held. Those are the states that were stable in r²SCAN or might become so, and the hybrid hasn't tested any other charge. The valence-band top is the perfect cell's highest level, moved by r²SCAN's step from its k-point to the true top, and the gap of 6.6 eV is HSE06's by our DFT code.", "As the Fermi level rises through the gap, the defect's charge goes from 0 to −1. (0/−1) lies 1.65 eV above the valence-band top and 4.93 eV below the conduction-band bottom. No positive state was found to be stable in the gap (though the crossing (+1/0) lies only 0.04 eV inside the valence band).", "Counting from the valence-band top, the study from r²SCAN's energies, in the same gap, has (0/−1) at 1.67 eV.", "At a charge of −1, it has 4 O at 1.71 to 1.76 Å, where Si had 4 O at 1.58 to 1.64 Å. At a charge of 0, with one unpaired electron and 84% of the atoms' spin on one O, it has 4 O at 1.72 to 1.80 Å, where Si had 4 O at 1.58 to 1.64 Å.", "At a charge of +1, HSE06 leaves a force of 0.8 eV/Å, net of any in the perfect cell, on an atom of a localised state that misses being stable by 0.04 eV, so that state might gain up to some tenths of an eV by relaxing.", "HSE06 often makes so wide a gap too narrow, by a few tenths of an eV or, in the widest, by over 2 eV, so levels may lie further from one edge or both than is given, and one just inside the true gap may be missed.", "Another form of this crystal is 5 meV per atom lower, so this one may be unstable to a distortion that this supercell can't hold."]}, "run_times": {"this_property": ["Our DFT code, r²SCAN single point (48 atoms, 15 k-points): 13 s on 16 vCPUs (AMD EPYC).", "Our DFT code, HSE06 single point (48 atoms, 10 k-points): 2.6 min on 32 vCPUs (AMD EPYC).", "Our DFT code, r²SCAN single point with band energies (48 atoms, 48 k-points, bands at 4 k-points): 21 s on 16 vCPUs (AMD EPYC).", "Our DFT code, r²SCAN DFPT Γ-point phonons, permittivity and Born charges with their ground state (48 atoms, 15 k-points, further k-points of its own for the field's response): 2.3 min on 16 vCPUs (AMD EPYC).", "pydefect, finite-size charge corrections, 14 runs: 2 to 4 s each on 4 vCPUs, summing to 33 s.", "Its runs, timed or not, include those on the perfect crystal, and the semilocal search for the defect's structures."]}}